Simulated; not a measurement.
{"material": "amorphous SiO₂/largely crystalline HfO₂ with an oxide layer of 75% Na and 25% Tb", "family": "dipole layers between amorphous silica and largely crystalline hafnia", "design": {"dopant": "Na", "codopant": "Tb", "share": 25}, "added_cations_1e14_per_cm2": {"Na": 5.44, "Tb": 1.81}, "method": "Learned potentials made this structure. NEP89 quenched the two films, and PET-MAD relaxed them, and then, with every mass set to 25 u, melted the middle of the stack at 5000 K, held it at 3200 K for 4.5 ps, cooled it to 1400 K in 9 ps and then to 100 K, and relaxed it. r²SCAN in our DFT code at 500 eV (PAW, Γ point, dipole correction) then relaxed it for up to 12 steps, towards 0.12 eV/Å. Atoms tagged 0 stayed where the potentials put them, and those tagged 2 moved as one body. The undoped stacks' and crystalline oxides' values were calculated beforehand in our DFT code, with the same PAW files. A threshold shift is the vacuum step of a blank, which is the same stack with a layer of HfO₂, less this stack's. The learned potential is poor for open 4f shells, so it melted Y in place of Tb, and only the DFT relaxation tells the two apart. There Tb is trivalent, with its 4f electrons held in the core, so their levels are left out of the gap.", "check_against_measurements": "This method missed its check: for six elements, differences between mean shifts were 0.32 V off, where 0.25 was allowed and predicting no change gives 0.44. That supports a large change's direction, and not its size. The other quantities are unchecked. No measured shift was compared for Na. No measured shift was compared for Tb.", "limits": "There is no silicon channel, gate metal or fixed charge, and the layer was put at the interface by hand. The potentials have no explicit long-range electrostatics. PET-MAD's energies favour large dipoles more than r²SCAN's do, so it probably exaggerates differences between layers. The slab's free faces can set its gap. The melt's height is fixed by an assumed volume for each oxide, which the added thickness mostly repeats.", "note": "This is one small glass. Its step scatters from glass to glass by 0.6 to 1.2 V, depending on the layer, so only the mean of many is a prediction. A state's shares are as our DFT code divides it among the atoms, and another division would give other shares.", "caution": "Some of these results are doubtful; see the notes after them.", "zero_of_the_shifts": "The blank only adds HfO₂ to HfO₂, which should shift nothing, yet its vacuum step lies 0.26 ± 0.05 V from that of the stack with no layer, for an unknown cause. So the zero of these shifts is unsure by about that much, and those from the blank were mostly more negative than the measured ones.", "threshold_shift_of_all_cells_V": {"mean": -1.317, "standard_error": 0.083, "cells": 126, "mean_from_the_stack_with_no_layer": -1.059}, "r2SCAN": {"vacuum_step_hafnia_less_silica_eV": -0.73, "slab_gap_eV": 3.759, "highest_filled_state_shares": {"O": 0.93, "Si": 0.04, "Hf": 0.01, "Na": 0.02, "Tb": 0.0}, "lowest_empty_state_shares": {"O": 0.51, "Si": 0.01, "Hf": 0.39, "Na": 0.07, "Tb": 0.03}, "threshold_shift_V": -0.763, "largest_force_left_eV_per_angstrom": 0.08, "dopants": {"Na": {"effective_coordination_number": 4.43, "oxygen_bond_angstrom": 2.424, "share_of_its_oxygens_on_Si": 0.48, "share_of_its_oxygens_on_Hf": 0.7}, "Tb": {"effective_coordination_number": 5.15, "oxygen_bond_angstrom": 2.309, "share_of_its_oxygens_on_Si": 0.1, "share_of_its_oxygens_on_Hf": 0.9}}, "Si_O_Si_bridges": 44, "oxygens_on_one_Si": 8, "O_O_bonds": 0}, "HSE06_on_that_structure": {"vacuum_step_hafnia_less_silica_eV": -0.854, "slab_gap_eV": 4.848}, "structure_from_the_learned_potentials": {"cell_angstrom": [10.5, 10.5, 28.0], "elements": "O Si Si O O Si Si O O Si O O Si O O O O O Si O O O O O O O O O Si O O Si O O O Si Si O O O Si O O O Si O O Si O O Si Si Si O Si O O O O Si O O Si Si Si O Si Si O O O O Hf Hf O Hf Hf O O O Hf Hf O O O O O O O O O O Hf O O O Hf Hf Hf O O O O O O Hf O Hf O O O O O O O O O Hf Hf Hf O O O Hf O O O Hf O O Hf Hf Hf O O Hf O O Hf O O Hf O Hf O Na O Na Na O O Na Na O Tb Tb Na O", "tags": "10001011111010010011000010101010111011110000100001011100011010100010011012111211221212221212222112122111222112121122222121111112121121222211112211111111111111", "positions_angstrom": [[10.399, 0.209, 9.719], [2.773, 7.508, 5.939], [5.548, 6.995, 6.744], [3.584, 1.217, 7.684], [4.85, 2.38, 9.732], [3.217, 6.475, 8.45], [10.471, 4.173, 10.022], [1.256, 3.331, 13.716], [3.105, 8.996, 11.382], [4.539, 9.679, 11.043], [8.103, 2.435, 9.239], [2.497, 7.604, 7.539], [1.664, 3.231, 12.186], [8.548, 8.969, 5.782], [0.393, 4.509, 6.518], [0.818, 1.887, 11.684], [6.854, 7.806, 7.255], [10.115, 5.268, 8.881], [3.851, 1.213, 9.228], [2.377, 7.479, 14.542], [9.142, 8.653, 8.352], [6.147, 5.694, 5.982], [2.276, 0.732, 5.552], [8.913, 0.657, 7.319], [1.131, 4.408, 11.128], [10.33, 0.14, 5.174], [2.401, 1.238, 9.904], [8.212, 4.478, 7.225], [0.831, 1.464, 10.097], [4.796, 1.503, 5.402], [7.355, 2.468, 11.93], [2.027, 4.667, 6.472], [2.888, 6.85, 9.98], [8.301, 8.102, 10.88], [4.491, 10.291, 9.56], [0.05, 9.358, 8.772], [5.3, 3.907, 9.44], [4.624, 0.327, 12.186], [5.844, 8.744, 10.991], [1.173, 7.583, 12.086], [6.69, 4.342, 6.682], [7.545, 0.778, 5.058], [4.416, 7.71, 5.787], [2.776, 3.269, 6.062], [7.431, 9.407, 10.831], [5.593, 3.934, 7.825], [2.401, 5.958, 5.504], [9.656, 5.201, 7.334], [9.346, 6.672, 6.723], [0.336, 2.775, 9.266], [8.824, 0.057, 5.787], [3.983, 4.755, 11.978], [2.016, 7.956, 10.762], [0.935, 8.415, 9.693], [1.202, 10.078, 5.879], [2.55, 5.073, 7.96], [4.798, 6.534, 8.104], [9.158, 4.032, 10.98], [4.29, 4.841, 10.315], [6.364, 1.635, 5.815], [6.707, 4.336, 10.142], [6.475, 1.238, 7.397], [7.796, 3.234, 10.619], [3.366, 1.736, 6.169], [7.773, 1.135, 8.381], [0.888, 9.844, 7.47], [1.688, 6.64, 13.336], [8.456, 7.984, 7.047], [6.737, 3.186, 5.57], [2.836, 5.724, 12.633], [7.457, 10.455, 9.514], [1.851, 8.677, 5.286], [4.7, 3.986, 18.351], [4.613, 2.208, 22.516], [7.041, 7.716, 18.157], [8.19, 6.019, 18.625], [1.026, 8.631, 18.727], [2.862, 1.059, 22.94], [5.691, 2.61, 14.243], [9.92, 3.436, 15.537], [2.86, 10.125, 21.413], [6.365, 10.124, 21.411], [0.968, 5.76, 16.592], [4.612, 3.46, 20.934], [5.727, 3.42, 16.669], [6.365, 8.751, 22.881], [9.863, 8.75, 22.892], [8.123, 8.712, 20.929], [4.362, 1.988, 18.208], [2.86, 6.312, 22.941], [4.901, 10.128, 16.937], [4.613, 0.736, 21.125], [9.86, 4.87, 21.417], [8.112, 5.988, 21.121], [6.363, 1.059, 22.939], [2.671, 10.036, 19.258], [8.204, 9.23, 18.831], [4.612, 7.458, 22.513], [4.986, 1.617, 15.902], [1.104, 8.712, 20.929], [8.115, 3.462, 20.932], [10.012, 10.123, 19.298], [8.228, 5.582, 16.786], [6.394, 10.158, 19.334], [1.111, 0.739, 21.124], [2.859, 4.871, 21.419], [4.611, 5.986, 21.126], [1.232, 4.669, 18.216], [6.295, 5.058, 19.162], [6.364, 3.5, 22.887], [3.102, 1.596, 15.372], [8.114, 0.739, 21.121], [0.664, 9.117, 16.864], [9.616, 7.614, 18.761], [1.111, 3.461, 20.937], [2.858, 8.751, 22.881], [6.362, 6.31, 22.94], [8.114, 2.206, 22.515], [6.362, 4.872, 21.416], [6.26, 1.084, 12.999], [4.613, 8.711, 20.929], [5.314, 5.082, 12.778], [2.61, 7.493, 18.104], [9.619, 5.314, 15.345], [8.185, 10.089, 17.01], [3.56, 4.905, 16.908], [1.253, 2.876, 17.469], [8.114, 7.458, 22.512], [0.3, 6.018, 13.834], [9.858, 3.498, 22.891], [9.683, 9.718, 15.77], [1.144, 2.345, 15.472], [1.109, 7.459, 22.514], [2.943, 4.723, 19.312], [9.859, 6.306, 22.942], [9.862, 10.12, 21.415], [9.862, 1.055, 22.942], [1.11, 5.987, 21.126], [4.514, 0.142, 18.756], [9.926, 4.914, 19.171], [6.097, 0.142, 14.782], [3.062, 6.722, 16.321], [2.862, 3.501, 22.892], [1.111, 2.205, 22.519], [3.285, 3.26, 12.078], [2.833, 10.106, 13.817], [7.555, 10.305, 12.189], [0.484, 1.705, 19.186], [4.85, 7.216, 19.151], [8.079, 5.088, 14.117], [8.579, 8.365, 14.923], [6.622, 6.497, 11.092], [9.265, 7.524, 12.762], [0.155, 0.729, 14.927], [6.112, 4.766, 14.826], [6.495, 8.707, 15.96], [9.226, 3.107, 13.255], [5.019, 7.031, 15.817]]}, "structure_after_r2SCAN": {"cell_angstrom": [10.5, 10.5, 28.0], "elements": "O Si Si O O Si Si O O Si O O Si O O O O O Si O O O O O O O O O Si O O Si O O O Si Si O O O Si O O O Si O O Si O O Si Si Si O Si O O O O Si O O Si Si Si O Si Si O O O O Hf Hf O Hf Hf O O O Hf Hf O O O O O O O O O O Hf O O O Hf Hf Hf O O O O O O Hf O Hf O O O O O O O O O Hf Hf Hf O O O Hf O O O Hf O O Hf Hf Hf O O Hf O O Hf O O Hf O Hf O Na O Na Na O O Na Na O Tb Tb Na O", "tags": "10001011111010010011000010101010111011110000100001011100011010100010011012111211221212221212222112122111222112121122222121111112121121222211112211111111111111", "positions_angstrom": [[10.407, 0.213, 9.716], [2.773, 7.508, 5.939], [5.548, 6.995, 6.744], [3.584, 1.217, 7.684], [4.864, 2.375, 9.728], [3.217, 6.475, 8.45], [10.502, 4.163, 10.002], [1.398, 3.331, 13.694], [3.127, 8.987, 11.354], [4.566, 9.663, 11.031], [8.125, 2.433, 9.224], [2.497, 7.604, 7.539], [1.72, 3.238, 12.146], [8.548, 8.969, 5.782], [0.393, 4.509, 6.518], [0.834, 1.91, 11.665], [6.854, 7.806, 7.255], [10.115, 5.268, 8.881], [3.868, 1.203, 9.227], [2.443, 7.463, 14.488], [9.142, 8.653, 8.352], [6.147, 5.694, 5.982], [2.276, 0.732, 5.552], [8.913, 0.657, 7.319], [1.168, 4.415, 11.098], [10.33, 0.14, 5.174], [2.418, 1.204, 9.906], [8.212, 4.478, 7.225], [0.852, 1.461, 10.086], [4.796, 1.503, 5.402], [7.4, 2.446, 11.91], [2.027, 4.667, 6.472], [2.879, 6.836, 9.974], [8.317, 8.065, 10.834], [4.522, 10.288, 9.551], [0.05, 9.358, 8.772], [5.325, 3.898, 9.436], [4.664, 0.287, 12.193], [5.861, 8.713, 10.972], [1.196, 7.58, 12.072], [6.69, 4.342, 6.682], [7.545, 0.778, 5.058], [4.416, 7.71, 5.787], [2.776, 3.269, 6.062], [7.45, 9.375, 10.801], [5.593, 3.934, 7.825], [2.401, 5.958, 5.504], [9.656, 5.201, 7.334], [9.346, 6.672, 6.723], [0.38, 2.773, 9.237], [8.824, 0.057, 5.787], [4.034, 4.75, 11.936], [2.028, 7.959, 10.748], [0.944, 8.418, 9.684], [1.202, 10.078, 5.879], [2.55, 5.073, 7.96], [4.798, 6.534, 8.104], [9.196, 4.011, 10.963], [4.322, 4.863, 10.274], [6.364, 1.635, 5.815], [6.734, 4.325, 10.134], [6.475, 1.238, 7.397], [7.826, 3.228, 10.608], [3.366, 1.736, 6.169], [7.773, 1.135, 8.381], [0.888, 9.844, 7.47], [1.741, 6.621, 13.295], [8.456, 7.984, 7.047], [6.737, 3.186, 5.57], [2.893, 5.722, 12.581], [7.459, 10.446, 9.496], [1.851, 8.677, 5.286], [4.832, 3.895, 18.294], [4.754, 2.118, 22.415], [7.182, 7.645, 18.042], [8.32, 5.938, 18.542], [1.145, 8.54, 18.638], [3.002, 0.969, 22.839], [5.708, 2.586, 14.188], [9.998, 3.329, 15.451], [3.0, 10.035, 21.312], [6.506, 10.034, 21.31], [1.082, 5.661, 16.499], [4.753, 3.371, 20.833], [5.856, 3.361, 16.619], [6.505, 8.661, 22.78], [10.003, 8.66, 22.791], [8.264, 8.623, 20.828], [4.493, 1.894, 18.121], [3.001, 6.222, 22.84], [5.005, 10.04, 16.848], [4.753, 0.646, 21.024], [10.001, 4.78, 21.316], [8.253, 5.899, 21.02], [6.504, 0.969, 22.838], [2.798, 9.944, 19.149], [8.345, 9.155, 18.731], [4.753, 7.368, 22.412], [5.086, 1.57, 15.864], [1.245, 8.622, 20.828], [8.255, 3.373, 20.831], [10.157, 10.041, 19.197], [8.311, 5.479, 16.706], [6.535, 10.076, 19.229], [1.252, 0.65, 21.023], [3.0, 4.782, 21.318], [4.752, 5.896, 21.025], [1.368, 4.587, 18.133], [6.43, 4.984, 19.074], [6.504, 3.41, 22.786], [3.204, 1.522, 15.324], [8.255, 0.649, 21.02], [0.779, 9.014, 16.768], [9.746, 7.532, 18.671], [1.252, 3.371, 20.836], [2.999, 8.662, 22.78], [6.503, 6.221, 22.838], [8.255, 2.116, 22.413], [6.503, 4.782, 21.315], [6.309, 1.057, 12.976], [4.754, 8.621, 20.828], [5.371, 5.063, 12.727], [2.738, 7.387, 18.016], [9.708, 5.213, 15.279], [8.352, 10.004, 16.903], [3.666, 4.813, 16.834], [1.379, 2.8, 17.377], [8.254, 7.368, 22.411], [0.378, 5.954, 13.777], [9.999, 3.408, 22.79], [9.823, 9.614, 15.651], [1.253, 2.275, 15.402], [1.25, 7.369, 22.412], [3.08, 4.635, 19.223], [10.0, 6.217, 22.84], [10.003, 10.03, 21.313], [10.003, 0.965, 22.841], [1.25, 5.897, 21.024], [4.647, 0.047, 18.668], [10.057, 4.84, 19.07], [6.261, 0.141, 14.755], [3.157, 6.621, 16.236], [3.003, 3.411, 22.791], [1.252, 2.115, 22.418], [3.337, 3.256, 11.995], [2.813, 10.032, 13.858], [7.592, 10.278, 12.147], [0.725, 1.57, 19.071], [4.984, 7.121, 19.034], [8.183, 5.019, 14.024], [8.685, 8.274, 14.821], [6.627, 6.477, 11.136], [9.294, 7.382, 12.693], [0.317, 0.636, 14.831], [6.203, 4.743, 14.794], [6.622, 8.632, 15.882], [9.3, 3.022, 13.204], [5.124, 6.933, 15.73]]}, "notes_on_the_results": {"known_limit": "Where our DFT code holds a lanthanide's 4f shell in the core, it uses pslibrary's PAW files with an added f projector. That projector was set by agreement with VASP, so a repeat in VASP isn't wholly independent. "}, "run_times": ["melt and quench of 2 cells with the learned potential PET-MAD, 64 runs (158 atoms): 2,491 to 6,196 s each on 4 vCPUs (AMD EPYC, Intel Xeon).", "r²SCAN relaxation in our DFT code, 127 runs (158 atoms): 100 to 1,220 s each on 16 vCPUs (AMD EPYC, Intel Xeon).", "HSE06 single point in our DFT code, 4 runs (158 atoms): 748 to 918 s each on 16 vCPUs (Intel Xeon)."]}